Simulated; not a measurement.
{"formula": "Ca3C3Se", "space_group": "Cmmm", "property": "band gap", "method": {"name": "HSE06, without phonons or spin–orbit coupling, but for the values that name the coupling", "program": "dft", "known_error": "In our tests on 150 semiconductors to which it gave 1 to 4 eV, HSE06 missed the measured gap by 0.3 eV on average, and was up to about 1 eV too narrow in ionic ones."}, "notes": ["Coordinates of k are in the reciprocal axes of the conventional cell."], "caution": "The crystal's structure or ground state is in some doubt; see the notes after the results.", "values": {"band_gap_eV": 1.01, "gap_type": "indirect", "valence_top_at": "zone-boundary point k = (0, 1, 0.5)", "conduction_bottom_at": "zone-boundary point k = (0, 0, 0.5)", "least_direct_gap_eV": 1.1, "least_direct_gap_at": "zone-boundary point k = (0, 0, 0.5)", "band_gap_with_spin_orbit_eV": 1.01}, "structure": {"cell": {"a": 5.548, "b": 10.838, "c": 4.898}, "sites": [["Ca", "2a", 0, 0, 0], ["Ca", "4j", 0, 0.343, 0.5], ["C", "2d", 0, 0, 0.5], ["C", "4j", 0, 0.1222, 0.5], ["Se", "2b", 0.5, 0, 0]], "relaxed_in": "r²SCAN", "starting_structure": "a calculated one from the Open Quantum Materials Database"}, "ground_state": {"method": "r²SCAN", "program": "dft", "energy_above_hull_meV_per_atom": 132, "band_gap_eV": 0.55, "magnetic_order": "none"}, "notes_on_the_results": {"notes": ["Spin–orbit coupling doesn't change the gap in r²SCAN on this structure, and so is taken not to change HSE06's.", "The remaining notes are on the crystal's structure and ground state.", "Another structure of this formula, one from OQMD in space group P-6m2, lies 38 meV per atom below the crystal."]}, "run_times": {"this_property": ["HSE06 single point with band energies (7 atoms, 150 k-points, bands at 3 k-points): 18 s on 16 vCPUs (Intel Xeon).", "r²SCAN+SOC single point with band energies (7 atoms, 96 k-points, with a search for the band edges over many further k-points): 16 s on 16 vCPUs (Intel Xeon).", "Together these used 9.1 vCPU-minutes.", "Of these, the runs added for a study of the band edges with spin–orbit coupling (methods run: r²SCAN+SOC) used 4.3 vCPU-minutes.", "A calculation may also rest on runs that weren't added for it."]}}